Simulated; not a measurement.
{"formula": "La3RuPd2", "space_group": "Cmmm", "property": "orbital make-up of the electronic states", "method": {"name": "r²SCAN, with Löwdin's projections of the states", "program": "our DFT code", "known_error": "In our tests on 61 crystals, our DFT code and VASP agreed within 0.05 eV on a centre and 1 point on a share nine times in ten, but another choice of orbitals often changes a share by 10 to 60% of itself, and typically moves a centre by 0.1 eV, or by 0.3 for an early metal's d and 0.7 for a metal's p."}, "notes": ["Our DFT code projects the states on free atoms' orbitals, made orthogonal by Löwdin's method, and our own script averages over energy, so counts and shares are approximate.", "A shell's centre is the mean energy of the middle 80% of its filled states, over all its element's atoms, and its marks are the means around their 10% and 90% points. Its count includes its share of the bonds, so a formally empty shell has one too.", "Energies are from the Fermi level, and states are counted down to −12 eV, or −17 for La 5d. A shell may have gaps between its marks, so its centre is a mean and needn't be a level. Weight in a distant band can pull a mark far out, and the centre too.", "Densities of states are of both spins, and are converged to about 5%, except beside narrow peaks and in dips. Those at the Fermi level are averaged over about 0.1 eV, so beside a steep edge they take in its tail.", "The rest of the states lies in shells that aren't named, such as most elements' outer s, or in no orbital, as between the atoms. Most metals' empty p shells aren't projected on, so their neighbours' counts and shares take in part of that weight.", "The d shell of La is wide enough to take in part of the neighbours' states, so its weight in the filled states and at the Fermi level can be too high.", "The f shell of La is empty in the free atom, so its count is mixed in from other states, and its weight in the filled states and at the Fermi level depends much on the projection."], "values": {"filled_shells": {"La 5d": {"electrons_per_atom": 2.1, "centre_eV": -2.32, "lower_mark_eV": -3.8, "upper_mark_eV": -0.6}, "La 4f": {"electrons_per_atom": 0.2, "centre_eV": -1.87, "lower_mark_eV": -3.5, "upper_mark_eV": -0.5}, "Ru 4d": {"electrons_per_atom": 7.4, "centre_eV": -1.64, "lower_mark_eV": -2.8, "upper_mark_eV": -0.8}, "Pd 4d": {"electrons_per_atom": 9.3, "centre_eV": -3.22, "lower_mark_eV": -3.8, "upper_mark_eV": -2.2}}, "states_at_the_fermi_level_per_eV_per_atom": 0.58, "mean_states_per_eV_per_atom_in_ranges_from_the_fermi_level": {"−1.5 to 0 eV": 0.77, "−0.3 to 0 eV": 0.47, "0 to 0.3 eV": 0.63, "0 to 1.5 eV": 0.93}, "shares_at_the_fermi_level_percent": {"La 5d": 47, "Ru 4d": 19, "Pd 4d": 9, "La 4f": 6, "the rest": 19}, "states_at_the_fermi_level_per_eV_per_atom_of_its_element": {"La 5d": 0.55, "La 4f": 0.068, "Ru 4d": 0.66, "Pd 4d": 0.15}}, "structure": {"cell": {"a": 5.15, "b": 15.209, "c": 7.31}, "sites": [["La", "4k", 0, 0, 0.24], ["La", "8n", 0, 0.3294, 0.2393], ["Ru", "4i", 0, 0.1707, 0], ["Pd", "2b", 0.5, 0, 0], ["Pd", "2c", 0.5, 0, 0.5], ["Pd", "4j", 0, 0.1607, 0.5]], "relaxed_in": "r²SCAN", "starting_structure": "a calculated one from the Alexandria database"}, "ground_state": {"method": "r²SCAN", "program": "our DFT code", "energy_above_hull_meV_per_atom": 69, "magnetic_order": "none"}, "notes_on_the_results": {"notes": ["Within 1.5 eV of the Fermi level the density of states, per eV and atom and averaged over about 0.1 eV, is highest (1.68) at the lower end of that range. Within 1.5 eV of the Fermi level it is lowest (0.32) at −0.45 eV."]}, "run_times": {"this_property": ["Our DFT code, r²SCAN single point with density of states (12 atoms, 245 k-points, 1,764-point k-mesh for the density of states): 1.8 min on 16 vCPUs (Intel Xeon)."]}}